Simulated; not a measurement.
{"formula": "In3CrO6", "space_group": "R-3", "property": "lattice thermal conductivity", "of": {"temperature_K": 600}, "method": {"name": "the phonons' Boltzmann equation with three-phonon, four-phonon and isotope scattering but none by spins, and wave-like tunnelling between branches, on forces from r²SCAN+U", "program": "The DFT code, phono3py 4.13 and FourPhonon 1.3, with our own scripts for the force constants", "known_error": "In our test of r²SCAN near 300 K on 44 crystals that are bonded in three dimensions, it lay typically 13% above single crystals' measured values and 50% above polycrystals', and one in ten was off by a factor of 2. None of those was a metal or a magnet, or held hydrogen."}, "notes": ["The crystal is taken as perfectly ordered, and any mixing of its elements on one kind of site, as in a solid solution, would usually lower the conductivity, and greatly if their masses differ widely.", "The conductivity is a mean over directions, for the perfect lattice as it is at 0 K, whether or not that survives to this temperature.", "The force constants were fitted to the forces in 70 randomly displaced supercells, with Born charges found by perturbation theory with PBEsol+U, on the crystal as relaxed in that, with a U of 2.8 eV on Cr.", "The forces are those of the ferrimagnetic state that was calculated, at 0 K. Heat that the spins carry is left out, and so is their scattering of phonons. That scattering would lower the lattice's part, above all where the spins are disordered. In our test at 300 K, MnF₂, MnO and MnTe, and NiO and Fe₂O₃ with a U, came out at 0.7 to 1.4 times their measured conductivities, but Cr₂O₃ at 3.4 times.", "The strongest bonds set the cubic forces' share, which says little of a loosely held atom.", "The carriers' medians are weighted by the heat that each mode carries, and that of the free path needn't be the product of the other two. These medians follow whichever modes still carry the heat, so more scattering can raise them.", "Branches are counted from the lowest at each wavevector.", "The phonons' mesh has 375 wavevectors, and a listed mode's share of the heat is that of all its equivalent wavevectors together. The modes nearest Γ also stand for the longer waves that the mesh misses, so their shares, and those of the lowest frequencies, depend on the mesh.", "Tunnelling between branches is in the conductivity, and is left out of the shares of the heat and of the medians.", "An element's sites are numbered in the order in which the structure lists them.", "The heat capacity and the diffusivity too are the vibrations' alone.", "Wavevectors q are in the reciprocal axes of the conventional cell.", "The remaining notes are on the crystal's structure and ground state.", "In our tests on oxides, the gap in r²SCAN with a U missed measured ones by 0.5 eV on average, and was about as often too wide as too narrow.", "r²SCAN+U can choose the wrong magnetic order, or give one to a crystal that really has none."], "caution": "The crystal's structure or ground state is in some doubt; see the notes after the results.", "values": {"conductivity_W_per_m_K": 6.3, "conductivity_by_axis_W_per_m_K": {"a": 6.6, "b": 6.6, "c": 5.6}, "isotopically_pure_conductivity_W_per_m_K": 6.3, "conductivity_in_100_nm_grains_W_per_m_K": 3.9, "conductivity_by_axis_within_one_100_nm_grain_W_per_m_K": {"a": 4.1, "b": 4.1, "c": 3.3}, "frequency_below_which_heat_is_carried_in_100_nm_grains_cm-1": {"50%": 71, "90%": 160}, "percent_of_heat_by_the_lowest_three_branches_in_100_nm_grains": 76, "lattice_thermal_diffusivity_mm2_per_s": 2.0, "isochoric_heat_capacity_MJ_per_m3_K": 3.16, "heat_carriers": {"median_free_path_nm": 57, "median_speed_km_per_s": 3.2, "median_lifetime_ps": 15, "percent_of_heat_capacity_that_carries_half_the_heat": 0.33}, "frequency_below_which_heat_is_carried_cm-1": {"50%": 56, "90%": 121}, "percent_of_heat_by_frequency_cm-1": {"0 to 40": 31, "40 to 60": 21, "60 to 80": 20, "80 to 100": 11, "100 to 120": 5, "120 to 140": 3, "140 to 160": 2, "160 to 180": 2, "over 180": 4}, "percent_of_heat_by_branch": {"1": 24, "2": 35, "3": 27, "4": 2, "5": 2, "6": 1, "7 to 60": 10}, "modes_that_carry_the_most_heat": [{"branch": 2, "at": "q = (1/5, 0, 0)", "equivalent_wavevectors": 6, "frequency_cm-1": 31, "speed_km_per_s": 3.6, "lifetime_ps": 72, "percent_of_heat": 8.9}, {"branch": 3, "at": "q = (1/5, 0, 0)", "equivalent_wavevectors": 6, "frequency_cm-1": 56, "speed_km_per_s": 6.4, "lifetime_ps": 21, "percent_of_heat": 8.2}, {"branch": 3, "at": "q = (0, 1/5, 1/5)", "equivalent_wavevectors": 6, "frequency_cm-1": 69, "speed_km_per_s": 6.2, "lifetime_ps": 16, "percent_of_heat": 4.6}, {"branch": 1, "at": "q = (1/5, 0, 0)", "equivalent_wavevectors": 6, "frequency_cm-1": 26, "speed_km_per_s": 3.1, "lifetime_ps": 40, "percent_of_heat": 3.6}, {"branch": 3, "at": "q = (1/5, 0, 1/5)", "equivalent_wavevectors": 6, "frequency_cm-1": 67, "speed_km_per_s": 6.1, "lifetime_ps": 12, "percent_of_heat": 3.3}, {"branch": 1, "at": "q = (0, 0, 1/5)", "equivalent_wavevectors": 2, "frequency_cm-1": 20, "speed_km_per_s": 3.2, "lifetime_ps": 140, "percent_of_heat": 3.2}, {"branch": 2, "at": "q = (0, 0, 1/5)", "equivalent_wavevectors": 2, "frequency_cm-1": 20, "speed_km_per_s": 3.2, "lifetime_ps": 140, "percent_of_heat": 3.2}, {"branch": 2, "at": "q = (1/5, 0, 1/5)", "equivalent_wavevectors": 6, "frequency_cm-1": 37, "speed_km_per_s": 3.5, "lifetime_ps": 34, "percent_of_heat": 3.1}], "heat_capacity_weighted_anharmonic_linewidth_percent_of_frequency": 3.2, "cubic_forces_at_classical_thermal_displacements_percent_of_harmonic": 21, "four_phonon_percent_of_heat_carrying_phonons_scattering": 6, "tunnelling_percent_of_conductivity": 9}, "structure": {"cell": {"a": 8.954, "c": 10.575}, "sites": [["In", "18f", 0.0421, 0.2667, 0.2069], ["Cr", "3a", 0, 0, 0], ["Cr", "3b", 0, 0, 0.5], ["O", "18f", 0.0245, 0.2046, 0.4031], ["O", "18f", 0.0269, 0.185, 0.8823]], "relaxed_in": "r²SCAN+U (U = 1 eV on Cr)", "starting_structure": "a calculated one from the Alexandria database"}, "ground_state": {"method": "r²SCAN+U", "program": "dft", "energy_above_hull_meV_per_atom": 13, "magnetic_order": "ferrimagnetic", "kind_of_order_is_decided_in_this_method": false}, "notes_on_the_results": {"notes": ["The conductivity would be 6% higher without four-phonon scattering, and unchanged in the relaxation-time approximation.", "Our own correction for the longest sound waves, which phono3py's mesh samples poorly, gives 17% of the conductivity.", "The grains' walls are taken to scatter every phonon. The conductivity in grains includes 0.59 W/(m K) of tunnelling, which was calculated again with the walls' scattering added to the modes' widths. The values by axis within one grain include tunnelling.", "Tunnelling isn't calculated again for the mean values without four-phonon scattering and with one isotope of each element, but is held at 0.59 W/(m K).", "By the fitted force constants, the lowest optical mode at Γ is 111 cm⁻¹, with 85% of its kinetic energy on In and 11% on O; and the lowest mode of the waves that double the cell, at q = (1/2, 0, 1/2), is 75 cm⁻¹, with 78% of its kinetic energy on In and 15% on O (11% on O1). A mode can be low because its atoms are heavy, so these shares needn't show which atom is held most loosely.", "A separate calculation of its harmonic spectrum, by frozen waves, found no imaginary mode at its own wavevectors.", "The remaining notes are on the crystal's structure and ground state.", "The magnetic order is undecided, since the lowest states are too close to rank with confidence. Its opposed Cr moments are equal, as in an antiferromagnet, and it counts as ferrimagnetic only because no symmetry relates their sites."]}, "run_times": {"this_property": ["Drawing of randomly displaced supercells: 2 s on 4 vCPUs (Intel Xeon).", "r²SCAN+U single point, 74 runs (spin-polarised): from 17 s (60 atoms, 2×2×2 k-mesh) to 2.8 min (100 atoms, 18 k-points) on 16 vCPUs, summing to 47 min.", "PBEsol+U single point (20 atoms, 54 k-points, spin-polarised): 12 s on 4 vCPUs (AMD EPYC).", "PBEsol+U single point (20 atoms, 196 k-points, spin-polarised): 14 s on 16 vCPUs (AMD EPYC).", "PBEsol+U relaxation (20 atoms, 54 k-points, spin-polarised, 4 steps): 9 s on 16 vCPUs (AMD EPYC).", "PBEsol+U single point with band energies, 2 runs (20 atoms, 196 k-points, spin-polarised): 12 s (bands at 6 k-points) and 21 s (bands at 62 k-points) on 16 vCPUs (AMD EPYC).", "PBEsol+U DFPT permittivity and Born charges with their ground state (20 atoms, 54 k-points, further k-points of its own for the field's response, spin-polarised): 48 s on 16 vCPUs (AMD EPYC).", "phono3py and FourPhonon, phonon Boltzmann transport with three-phonon scattering and randomly sampled four-phonon processes, after a fit of force constants to given forces (20 atoms, 375 three-phonon q-points): 4.7 min on 16 vCPUs (AMD EPYC).", "Together these used 14 vCPU-hours."]}}